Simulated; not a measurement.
{"material": "Fd-3m YNi₂(100) on Pm-3m MgAu(100)", "family": "joints between two conductors", "design": {"substrate": "MgAu", "film": "YNi2", "fit": 1}, "method": "One abrupt interface between two stoichiometric slabs in vacuum, at 0 K, with the film strained to the substrate. Indices are on the axes of each space group's standard setting. Each crystal was relaxed beforehand in r²SCAN+rVV10 in VASP. The learned potential PET-MAD ranked its faces and endings, and with D3 chose the arrangement, and but for magnetic metals and some other magnets set the film's thinning and inner displacements and each slab's far face, which DFT holds as they are. r²SCAN+rVV10 in our DFT code (PAW, 480 eV, dipole correction) relaxed up to 6 Å on each side of the interface, and the same atoms of each slab alone, for up to three pairs of endings. The values are those of the pair with the highest work of separation less the cost of its two cuts, which is the potential's less what the bare slabs gain in DFT.", "check_against_measurements": {"summary": "The works were compared with published values for 30 pairs. The 6 pairs of solid elements, whose values rest on estimated surface energies, were 0.27 J/m² off (root mean square), but the 24 of a metal on a carbide, nitride or boride, mostly measured as liquid drops and then raised by 28% (the median by which the solid metals' calculated surface energies exceed their liquids' measured surface tensions), were 1.3 J/m² too high on average, and their differences hardly beat predicting none (1.15 against 1.26 J/m²). The work functions of 41 faces, nearly all of elements, were 0.31 eV off, and 0.11 eV too low on average. Works between other compounds, and the distance, are unchecked. About a fifth of the library was added after this comparison: most of its magnets, ordered alloys and semimetals, every crystal of over 24 atoms, and those with Pr, Nd or a noble gas.", "properties": {"work of separation": {"bar": "missed, with an error in a change of 1.18 J/m², against a bar of 0.45 and 1.44 for predicting no change", "least_change_taken_as_resolved": "1.45 J/m²"}, "contact potential": {"bar": "missed, with an error in a change of 0.41 eV, against a bar of 0.30 and 0.82 for predicting no change", "least_change_taken_as_resolved": "0.45 eV"}}}, "warnings": ["Nothing tests how far the two crystals would react in time, or whether this interface could be grown. Other faces, endings or oxygen contents can give very different values."], "caution": "Some of these results are doubtful; see the notes after them.", "substrate": {"formula": "MgAu", "space_group": "Pm-3m", "lattice_lengths_A": [3.253, 3.253, 3.253], "face": "(100)", "cells_in_the_ending": 1, "outer_planes_before_relaxing": "Au, Mg at 1.6 Å", "on_the_relaxed_bare_face": "each element's outermost atom lies at a depth of 0.0 Å for Au and 1.5 Å for Mg", "bare_work_function_eV": 4.81}, "film": {"formula": "YNi2", "space_group": "Fd-3m", "lattice_lengths_A": [7.101, 7.101, 7.101], "face": "(100)", "cells_in_the_ending": 1, "outer_planes_before_relaxing": "Y, Ni₂ at 0.9 Å, Y at 1.8 Å, Ni₂ at 2.7 Å", "on_the_relaxed_bare_face": "each element's outermost atom lies at a depth of 0.0 Å for Y and 2.0 Å for Ni", "note": "The lattice lengths are the unstrained crystal's, and the bare levels the strained film's.", "bare_work_function_eV": 2.84}, "fit": "2 cells of YNi₂(100) on 5 of MgAu(100), with [010] along [012], in 52.9 Å² and 82 atoms; the film is strained by +2.5% and +2.5% in the plane and −2.3% along its normal", "values": {"work_of_separation_J_per_m2": 3.02, "shortest_distance_across_A": 2.57, "contact_potential_eV": -1.98}, "standard_errors": {"work_of_separation_J_per_m2": 0.04, "contact_potential_eV": 0.57, "shortest_distance_across_A": 0.04}, "definitions": {"work_of_separation_J_per_m2": "The energy to part the interface into two relaxed slabs, with the film still strained.", "shortest_distance_across_A": "The shortest distance between an atom of the substrate and one of the film.", "contact_potential_eV": "The film's work function less the substrate's, on the bare faces that join.", "standard_errors": "Rough allowances for tied endings, a field in a slab, charge in r²SCAN's bands or a semimetal's gap on the k-mesh. They aren't statistical, and leave out the method's own error."}, "search": ["the learned potential PET-MAD, with D3's dispersion, relaxed 32 placings of 4 pairs of endings, and has a work of separation of 3.09 J/m² for this one", "MgAu ends, before relaxing and in one cell of its face, in Au, Mg at 1.6 Å", "YNi₂ ends, before relaxing and in one cell of its face, in Y, Ni₂ at 0.9 Å, Y at 1.8 Å, Ni₂ at 2.7 Å"], "other_endings": ["in the same DFT with YNi₂ ending in Ni₂, Y at 0.9 Å, Ni₂ at 1.8 Å, Y at 2.7 Å, which ranks 0.15 J/m² behind: contact potential −0.84 eV and work of separation 2.94 J/m², with a bare work function of 3.97 eV for YNi₂ and Ni–Au nearest across (its joined cell's furthest atom, of Au, moved 1.54 Å; less sure, for a rearranged joined cell)", "in the same DFT with MgAu ending in Mg, Au at 1.6 Å and YNi₂ ending in Ni₂, Y at 0.9 Å, Ni₂ at 1.8 Å, Y at 2.7 Å, which ranks 0.76 J/m² behind: contact potential +0.54 eV and work of separation 2.34 J/m², with a bare work function of 3.43 eV for MgAu, a bare work function of 3.97 eV for YNi₂ and Ni–Mg nearest across (its joined cell's furthest atom, of Mg, moved 1.84 Å; less sure, for a rearranged joined cell)", "another pair of endings ties with the first, in this ranking or in the potential's alone, so its values could have come first"], "bonding": "shortest distance across 2.57 Å (Ni–Au, the film's atom first); contacts within 1.17 times their covalent radii and 0.7 Å of both atoms' shortest: Ni–Au 17.0 per nm² at 2.57–2.86 Å, Y–Au 24.6 per nm² at 2.87–3.29 Å, Y–Mg 5.7 per nm² at 3.27–3.51 Å", "structure": {"cell_A": [[3.253, 6.507, 0.0], [-6.507, 3.253, 0.0], [0.0, 0.0, 38.4]], "symbols": "Mg Au Mg Au Mg Au Mg Au Mg Au Mg Au Mg Au Mg Au Mg Au Mg Au Mg Au Mg Au Mg Au Mg Au Mg Au Mg Au Mg Au Mg Au Mg Au Mg Au Ni Ni Y Ni Ni Y Ni Ni Y Ni Ni Y Ni Ni Y Ni Ni Y Ni Ni Y Ni Ni Y Ni Ni Y Ni Ni Y Ni Ni Y Ni Ni Y Ni Ni Y Ni Ni Y", "substrate_atoms": 40, "positions_from_the_learned_potential_A": [[-3.26, 3.25, 7.26], [-1.63, 4.88, 8.74], [-3.25, 3.25, 10.43], [-1.63, 4.88, 12.04], [-3.18, 3.25, 13.71], [-1.5, 5.02, 15.38], [-3.22, 3.39, 16.85], [1.04, 4.51, 19.12], [-3.26, 6.51, 7.26], [-1.63, 8.13, 8.74], [-3.25, 6.51, 10.43], [-1.63, 8.13, 12.04], [-3.27, 6.52, 13.66], [-1.5, 8.07, 15.36], [-3.45, 6.46, 16.6], [-3.89, 2.48, 19.29], [3.25, 6.51, 7.26], [-4.88, 4.88, 8.74], [-0.0, 0.0, 10.43], [-4.88, 4.88, 12.04], [-3.28, 9.7, 13.67], [-4.97, 4.77, 15.16], [-3.09, 9.67, 16.99], [-4.78, 5.06, 18.87], [-0.0, 3.25, 7.26], [1.63, 4.88, 8.74], [-0.0, 3.25, 10.43], [1.63, 4.88, 12.04], [-0.02, 3.26, 13.7], [1.51, 5.07, 15.37], [0.06, 3.27, 16.84], [-2.55, 7.12, 18.84], [-0.0, 6.51, 7.26], [-1.63, 1.63, 8.74], [-0.0, 6.51, 10.43], [-1.63, 1.63, 12.04], [0.0, 6.54, 13.62], [-1.66, 1.52, 15.43], [-0.05, 6.53, 17.44], [-1.34, 1.77, 18.47], [1.78, 5.87, 31.14], [-5.46, 3.46, 31.14], [-0.21, 7.92, 30.8], [-0.63, 1.03, 29.63], [-3.05, 8.3, 29.63], [0.6, 5.48, 28.82], [0.21, 2.64, 27.97], [-2.27, 1.81, 27.97], [3.04, 6.3, 27.11], [1.01, 4.26, 26.24], [0.19, 6.7, 26.23], [-1.02, 2.23, 25.39], [1.81, 5.9, 24.51], [-5.5, 3.45, 24.51], [-0.21, 7.95, 23.69], [-0.59, 1.01, 22.79], [-3.08, 8.33, 22.81], [0.5, 5.51, 21.92], [0.18, 2.65, 21.02], [-2.21, 1.81, 21.13], [3.06, 6.34, 20.23], [-3.1, 4.25, 31.14], [-0.58, 5.09, 31.14], [1.42, 3.04, 30.8], [-2.25, 5.91, 29.63], [-1.42, 3.42, 29.63], [-4.28, 3.85, 28.82], [-1.41, 7.52, 27.97], [-3.9, 6.69, 27.97], [-1.84, 4.67, 27.11], [-3.87, 2.63, 26.24], [-4.69, 5.07, 26.23], [-2.66, 7.1, 25.38], [-3.06, 4.25, 24.52], [-0.62, 5.08, 24.51], [1.39, 3.07, 23.64], [-2.26, 5.86, 22.79], [-1.42, 3.47, 22.75], [-4.2, 3.92, 21.95], [-1.44, 7.48, 21.23], [-3.87, 6.7, 21.1], [-1.8, 4.5, 19.81]], "relaxed_positions_A": [[-3.26, 3.25, 7.26], [-1.63, 4.88, 8.74], [-3.25, 3.25, 10.43], [-1.63, 4.88, 12.04], [-3.19, 3.25, 13.68], [-1.48, 4.98, 15.35], [-3.23, 3.33, 16.78], [1.04, 4.54, 19.12], [-3.26, 6.51, 7.26], [-1.63, 8.13, 8.74], [-3.25, 6.51, 10.43], [-1.63, 8.13, 12.04], [-3.27, 6.5, 13.64], [-1.55, 8.06, 15.28], [-3.42, 6.4, 16.56], [-3.91, 2.53, 19.28], [3.25, 6.51, 7.26], [-4.88, 4.88, 8.74], [-0.0, 0.0, 10.43], [-4.88, 4.88, 12.04], [-3.28, 9.7, 13.63], [-5.0, 4.74, 15.18], [-3.12, 9.64, 16.97], [-4.79, 5.11, 18.88], [-0.0, 3.25, 7.26], [1.63, 4.88, 8.74], [-0.0, 3.25, 10.43], [1.63, 4.88, 12.04], [-0.02, 3.25, 13.67], [1.57, 5.03, 15.33], [0.07, 3.27, 16.8], [-2.57, 7.2, 18.78], [-0.0, 6.51, 7.26], [-1.63, 1.63, 8.74], [-0.0, 6.51, 10.43], [-1.63, 1.63, 12.04], [0.01, 6.53, 13.61], [-1.67, 1.51, 15.38], [-0.04, 6.52, 17.32], [-1.39, 1.76, 18.39], [1.79, 5.9, 31.1], [-5.45, 3.49, 31.1], [-0.21, 7.95, 30.77], [-0.62, 1.06, 29.59], [-3.04, 8.32, 29.59], [0.61, 5.51, 28.78], [0.22, 2.66, 27.93], [-2.27, 1.84, 27.93], [3.04, 6.32, 27.07], [1.01, 4.28, 26.2], [0.2, 6.72, 26.2], [-1.01, 2.25, 25.37], [1.82, 5.93, 24.46], [-5.49, 3.48, 24.46], [-0.21, 7.98, 23.64], [-0.6, 1.03, 22.74], [-3.09, 8.35, 22.76], [0.43, 5.53, 21.87], [0.18, 2.7, 20.98], [-2.22, 1.87, 21.1], [3.04, 6.4, 20.22], [-3.09, 4.27, 31.1], [-0.57, 5.11, 31.1], [1.42, 3.07, 30.77], [-2.25, 5.94, 29.59], [-1.42, 3.44, 29.59], [-4.27, 3.88, 28.78], [-1.41, 7.54, 27.93], [-3.89, 6.72, 27.93], [-1.84, 4.69, 27.07], [-3.87, 2.66, 26.2], [-4.68, 5.1, 26.2], [-2.67, 7.13, 25.36], [-3.05, 4.29, 24.5], [-0.63, 5.1, 24.49], [1.39, 3.11, 23.59], [-2.26, 5.89, 22.77], [-1.41, 3.48, 22.73], [-4.14, 3.99, 21.9], [-1.46, 7.5, 21.18], [-3.85, 6.72, 21.06], [-1.8, 4.55, 19.63]], "largest_force_eV_per_A": 0.019}, "notes_on_the_results": {"warnings": ["The joined cell has rearranged, moving an atom of Au in MgAu by 2.7 Å, and another search could end elsewhere.", "Alone, the slab of YNi₂ has rearranged, moving an atom of Y by 2.2 Å. Its bare levels are that slab's, and the work is measured against it."]}, "run_times": ["structure search with the learned potential PET-MAD and D3 (82 atoms): 265 s on 16 vCPUs (AMD EPYC).", "r²SCAN+rVV10 relaxation of a slab in our DFT code, 8 runs (40 to 82 atoms): 38 to 154 s each on 16 vCPUs (AMD EPYC, Intel Xeon).", "r²SCAN+rVV10 single point of a slab in our DFT code, 7 runs (40 to 82 atoms): 47 to 346 s each on 16 vCPUs (AMD EPYC)."]}